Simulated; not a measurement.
{"formula": "TlCaUBr6", "space_group": "P-31c", "property": "magnetic ordering temperature, exchange couplings and magnons", "method": {"name": "r²SCAN+U (U = 1 eV on uranium) fit to collinear orders' energies, with a classical Monte Carlo", "program": "The DFT code and UppASD 6.0.2", "known_error": "Our tests had too few crystals with such spins to give its error."}, "notes": ["These values belong to the calculated collinear order, which may well not be the real one, and another order would have others.", "The couplings are from the energies of collinear orders, with the relaxed crystal held. 9 runs were made, in cells of up to 36 atoms. The k-meshes have 9 to 18 points.", "The Curie–Weiss temperature is much rougher than an ordering temperature, and can have the wrong sign where couplings compete.", "With the same couplings, quantum spins S would have mean-field and Curie–Weiss temperatures (S + 1)/S times as large as these classical ones.", "With a U the couplings and magnons may still be too strong. Classical spins order too low, which can hide that in the temperature.", "The remaining notes are on the crystal's structure and ground state.", "The ground state's moments on uranium are the spins alone, without the orbital moments that spin–orbit coupling brings. The real moments on uranium, and their order, may be quite different, or they may vanish.", "In our tests on UO₂, CeO₂ and CeF₃, the gap in r²SCAN+U was about 1 to 3 eV too narrow (against the measured gaps in Chen and Kaltsoyannis, J. Phys. Chem. C 126, 11426, 2022; Lukens et al., Chemical Science, 2023; and Itoh et al., Journal of Luminescence, 2009).", "With spin–orbit coupling a gap in r²SCAN+U is usually too narrow, so it needn't be nearer the real one than the gap without.", "r²SCAN+U can choose the wrong magnetic order, or give one to a crystal that really has none."], "caution": "Some of these results are doubtful; see the notes after them.", "structure": {"cell": {"a": 7.563, "c": 14.051}, "sites": [["Tl", "2b", 0, 0, 0], ["Ca", "2c", "1/3", "2/3", 0.25], ["U", "2d", "2/3", "1/3", 0.25], ["Br", "12i", -0.0029, 0.3658, 0.6324]], "relaxed_in": "r²SCAN+U (U = 1 eV on uranium)", "starting_structure": "a calculated one from the Alexandria database"}, "values": {"curie_temperature_K": null}, "ground_state": {"method": "r²SCAN+U", "program": "dft", "energy_above_hull_meV_per_atom": 27, "magnetic_order": "ferromagnetic", "kind_of_order_is_decided_in_this_method": false}, "notes_on_the_results": {"notes": ["The fit is too poor for any of the figures below to be given as a value. Such a misfit comes from couplings of more than two spins, from orbitals that are filled differently in different orders, or from longer couplings than could be fitted.", "They are fitted to E = −Σ J e·e over pairs of unit vectors, so a positive J favours parallel spins. There are 2 couplings, out to 8.3 Å, which take in those of longer bonds. The fit misses the energies by 0.02 meV per spin, where those energies span 0.12 meV per spin. The spins are U 3.0 μB, by the orders' net moments. Spin–orbit coupling is left out, and the functional describes the f moments of U badly, so what follows may be far from the truth.", "The chief couplings in meV, each with the first atom's number of such neighbours: U–U +0.02 (6 at 7.56 Å), +0.01 (6 at 8.27 Å).", "All of one atom's couplings add up to: U +0.17 meV.", "In the model this order is stable against every small turn, so no spiral, canting or other order lies lower.", "In a classical Monte Carlo (UppASD) it orders at 0.50 K, against 0.65 K in mean field. The Curie–Weiss temperature is +0.65 K for these classical spins.", "Magnons, by UppASD's linear spin-wave theory without anisotropy: their band is 0.15 meV wide, and the stiffness D of ħω = Dq² is 1.1 meV Å², the geometric mean of three principal values that run from 0.75 to 1.3. That is an exchange stiffness A of 0.00 pJ/m.", "The remaining notes are on the crystal's structure and ground state.", "The magnetic order is undecided, since the lowest states are too close to rank with confidence. The spins lie 7.6 Å or more apart and hardly couple, so they would be paramagnetic at all but the lowest temperatures.", "The gap depends on the order: in r²SCAN+U and on the same k-points, another state, with opposed spins and no net moment, has a gap that is 0.07 eV wider."]}, "run_times": {"this_property": ["r²SCAN+U single point, 2 runs (18 atoms, 18 k-points, spin-polarised): 79 s to 1.7 min each on 4 vCPUs (Intel Xeon).", "r²SCAN+U single point, 7 runs (36 atoms, spin-polarised): from 45 s (9 k-points) to 95 s (12 k-points) on 16 vCPUs (Intel Xeon), summing to 8.2 min.", "UppASD, classical Heisenberg Monte Carlo temperature scan with the model's ground state and spin waves (2 spins and 12 couplings per cell, supercells of some thousands of spins): 24 s on 16 vCPUs (AMD EPYC).", "Together these used 2.5 vCPU-hours."]}}